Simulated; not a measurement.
{"material": "amorphous Ge₃₄As₂₀Se₄₆", "family": "infrared chalcogenide glasses", "design": {"base": "Se", "second": "As", "second_percent": 20, "third": "Ge", "third_percent": 34, "fourth": null, "fourth_percent": 0}, "nominal_atomic_percent": {"As": 20.0, "Ge": 34.0, "Se": 46.0}, "method": "One cell of this glass, which learned potentials quenched from the melt and DFT then relaxed. One cell's values scatter about the glass's. The melts were cooled under a load, which was chosen to bring six trial glasses near their measured densities. So fast a quench leaves more disorder than a real glass has, and the composition may really crystallise or unmix. VASP then calculated the cells in r²SCAN+rVV10 at one k-point, without spin. A cell counts as relaxed if no force is over 0.15 eV/Å. A learned potential proposes how the ions follow a strain or a field, and directions in which it slides are pinned. That can leave one cell's modulus a fifth too high. The moduli are Voigt's averages, an upper bound. Neighbours are counted within 0.4 Å of the sum of their covalent radii but not across four-membered rings, and their means are over the atoms. The mean bond length averages each kind of bond's median. The formation energy is from the elements' crystals and molecules, whose runs had their own cutoff and k-meshes, with no correction. The electrons' responses are plain r²SCAN's. The spectrum is of independent electrons on a finer mesh, with the empty bands raised by HSE06's shift. Tauc's line is fitted where α is 100,000 to 400,000 per cm. The index is at 1550 nm, from that spectrum alone. The index leaves out the defects' absorption, below the Tauc gap or under 0.25 eV in r²SCAN. A nearly gapless cell's index can be a fifth from the others'.", "check_against_measurements": {"summary": "Against measurements on chalcogenide films and glasses, this method's mean error, and its root-mean-square error in a change, were: density 3% low and 4% (32 cases, and 1 with no value); Young's modulus 14% low and 20% (32 cases); index 7% high and 11% (18 cases); dielectric constant κ 4% high and 24% (8 cases, and 2 with no value); Tauc gap 22% low and 29% (27 cases). Over amorphous materials of all sorts, they were 1% high and 2% for 50 bond lengths, and 1% high and 13% for 53 coordination numbers. Between like materials the Tauc gap did no better than predicting no change. There were too few cases to judge dielectric constant κ. No formation energy or thermal conductivity was compared.", "properties": {"density": {"bar": "met", "least_change_taken_as_resolved": "10%"}, "Young's modulus": {"bar": "missed, with an error in a change of 20%, against a bar of 13% and 44% for predicting no change", "least_change_taken_as_resolved": "22%"}, "refractive index": {"bar": "missed, with an error in a change of 11%, against a bar of 3.5% and 22% for predicting no change", "least_change_taken_as_resolved": "13%"}, "mean bond length": {"bar": "missed, with an error in a change of 2.7% among films, against a bar of 2% and 22% for predicting no change", "least_change_taken_as_resolved": "4%"}, "mean coordination number": {"bar": "missed, with an error in a change of 13% (15% among films), against a bar of 10% and 69% for predicting no change", "least_change_taken_as_resolved": "17%"}}, "failed": {"Tauc gap, between like materials": "an error in a change of 29%, against a bar of 9% and 24% for predicting no change"}}, "atoms_in_the_cell": {"As": 20, "Ge": 34, "Se": 46}, "density_g_per_cm3": 4.59, "youngs_modulus_gpa": 28.598, "mean_coordination": 2.84, "mean_bond_length_angstrom": 2.435, "formation_energy_ev_per_atom": -0.096, "static_dielectric_constant": 14.334, "refractive_index": 3.204, "tauc_gap_ev": 0.917, "bulk_modulus_gpa": 21.785, "shear_modulus_gpa": 11.16, "electronic_dielectric_constant": 9.5, "hse06_gap_between_levels_at_gamma_ev": 1.005, "failures": [], "structure_from_the_learned_potential": {"cubic_cell_side_angstrom": 13.962, "positions_angstrom": {"As": [[12.331, 9.12, 0.454], [2.62, 3.317, 0.431], [8.346, 11.371, 5.447], [4.765, 9.139, 10.484], [8.007, 13.814, 5.265], [10.479, 9.95, 12.974], [12.827, 6.887, 13.393], [12.804, 12.277, 4.603], [5.848, 5.199, 1.576], [5.276, 11.802, 7.485], [7.4, 7.004, 5.579], [9.93, 0.873, 6.418], [7.461, 0.073, 9.354], [10.312, 12.82, 2.26], [5.77, 2.15, 10.55], [3.329, 10.114, 12.305], [2.675, 10.271, 5.472], [2.045, 1.173, 11.656], [3.552, 10.363, 8.659], [7.868, 13.223, 2.05]], "Ge": [[9.035, 10.709, 7.705], [13.944, 13.74, 11.377], [2.762, 9.87, 2.999], [10.83, 12.268, 13.76], [0.906, 5.322, 10.42], [5.831, 10.525, 5.307], [13.443, 0.639, 7.582], [6.029, 3.234, 8.367], [11.7, 13.169, 6.609], [6.354, 0.114, 7.17], [1.497, 1.83, 3.815], [5.312, 7.563, 0.977], [1.606, 6.955, 4.497], [8.446, 9.838, 0.502], [7.668, 3.201, 11.714], [8.553, 0.788, 0.269], [2.608, 11.602, 10.527], [0.145, 3.706, 0.843], [12.468, 7.819, 10.392], [9.922, 0.47, 8.992], [5.381, 1.318, 2.424], [1.377, 8.52, 12.506], [7.159, 11.631, 9.026], [11.507, 2.01, 4.528], [9.994, 8.422, 7.723], [1.244, 12.292, 5.32], [2.343, 13.415, 3.448], [3.259, 6.692, 7.48], [7.618, 5.855, 7.729], [1.16, 3.743, 5.872], [5.386, 5.104, 13.043], [9.966, 10.753, 3.565], [11.431, 4.444, 11.739], [8.772, 3.442, 2.733]], "Se": [[1.08, 8.629, 6.125], [13.046, 1.388, 9.809], [6.716, 2.126, 13.675], [1.458, 8.002, 2.363], [13.22, 5.767, 1.557], [4.153, 3.723, 11.534], [12.391, 5.3, 9.687], [10.386, 4.166, 4.298], [5.054, 9.181, 2.711], [0.277, 11.803, 10.058], [6.349, 8.706, 6.905], [8.164, 5.483, 1.65], [6.871, 11.62, 0.625], [7.438, 5.521, 11.896], [2.468, 0.96, 0.059], [9.753, 7.507, 5.555], [5.397, 5.547, 8.624], [13.779, 5.481, 4.797], [4.631, 13.598, 4.128], [3.279, 3.133, 2.736], [12.868, 13.539, 13.54], [2.076, 11.743, 1.704], [13.264, 3.153, 12.647], [12.012, 10.016, 4.557], [1.961, 4.656, 8.221], [3.736, 6.814, 13.277], [8.903, 7.074, 9.325], [10.947, 11.961, 8.555], [12.875, 2.802, 6.617], [13.493, 1.995, 2.399], [8.27, 3.57, 7.633], [3.642, 5.947, 5.126], [9.244, 13.418, 12.391], [8.955, 8.845, 2.612], [1.03, 7.876, 10.085], [12.291, 8.618, 8.062], [4.862, 1.919, 6.772], [6.895, 2.621, 3.947], [3.67, 13.726, 10.64], [1.679, 13.813, 7.136], [6.662, 10.575, 11.035], [10.184, 2.24, 1.186], [10.529, 6.113, 13.081], [9.907, 2.69, 11.14], [6.964, 8.34, 13.384], [13.563, 10.213, 12.672]]}}, "structure_relaxed_by_dft": {"cubic_cell_side_angstrom": 14.01, "positions_angstrom": {"As": [[12.281, 9.072, 0.623], [2.575, 3.4, 0.462], [8.285, 11.347, 5.433], [4.769, 9.228, 10.59], [7.923, 13.788, 5.189], [10.604, 10.044, 13.057], [12.753, 6.882, 13.497], [12.868, 12.333, 4.564], [5.876, 5.195, 1.592], [5.186, 11.803, 7.538], [7.405, 6.997, 5.594], [9.862, 0.849, 6.239], [7.478, 0.08, 9.242], [10.373, 12.886, 2.302], [5.832, 2.123, 10.582], [3.327, 10.176, 12.416], [2.675, 10.165, 5.514], [1.957, 1.241, 11.669], [3.481, 10.38, 8.747], [7.974, 13.389, 2.025]], "Ge": [[9.002, 10.69, 7.706], [13.947, 13.806, 11.433], [2.804, 9.779, 3.03], [10.972, 12.352, 13.853], [0.967, 5.511, 10.543], [5.751, 10.535, 5.342], [13.422, 0.579, 7.6], [6.019, 3.249, 8.404], [11.669, 13.215, 6.542], [6.244, 0.114, 7.106], [1.459, 1.74, 3.86], [5.422, 7.574, 0.992], [1.722, 6.796, 4.471], [8.519, 9.942, 0.466], [7.727, 3.254, 11.698], [8.684, 0.862, 0.21], [2.562, 11.649, 10.627], [0.084, 3.764, 0.866], [12.491, 7.947, 10.416], [9.889, 0.495, 8.834], [5.381, 1.297, 2.373], [1.434, 8.489, 12.667], [7.132, 11.668, 9.016], [11.662, 2.016, 4.447], [10.034, 8.446, 7.737], [1.261, 12.237, 5.32], [2.359, 13.398, 3.422], [3.252, 6.896, 7.49], [7.634, 5.856, 7.756], [1.407, 3.584, 6.013], [5.448, 5.119, 13.099], [9.959, 10.803, 3.579], [11.453, 4.505, 11.753], [8.86, 3.46, 2.727]], "Se": [[1.102, 8.445, 6.134], [13.029, 1.374, 9.826], [6.822, 2.171, 13.702], [1.54, 7.898, 2.345], [13.076, 5.765, 1.613], [4.221, 3.708, 11.592], [12.486, 5.402, 9.77], [10.489, 4.164, 4.293], [5.143, 9.15, 2.78], [0.208, 11.804, 10.224], [6.333, 8.707, 6.901], [8.201, 5.495, 1.672], [6.933, 11.697, 0.715], [7.457, 5.572, 11.893], [2.311, 1.051, 0.046], [9.742, 7.579, 5.549], [5.426, 5.565, 8.661], [0.05, 5.188, 4.679], [4.658, 13.66, 4.112], [3.256, 3.083, 2.744], [13.004, 13.633, 13.661], [2.099, 11.668, 1.741], [13.264, 3.205, 12.7], [12.023, 10.092, 4.567], [1.917, 4.926, 8.312], [3.846, 6.884, 13.307], [8.924, 7.107, 9.34], [10.886, 12.028, 8.514], [13.017, 2.752, 6.599], [13.531, 1.956, 2.377], [8.264, 3.572, 7.595], [3.773, 5.919, 5.21], [9.437, 13.512, 12.427], [9.022, 8.892, 2.557], [1.005, 8.073, 10.183], [12.341, 8.644, 8.038], [4.792, 2.0, 6.791], [7.004, 2.551, 3.897], [3.582, 13.805, 10.691], [1.598, 13.736, 7.199], [6.526, 10.848, 11.117], [10.306, 2.298, 1.165], [10.481, 6.175, 13.073], [9.954, 2.767, 11.022], [7.043, 8.421, 13.427], [13.787, 10.249, 13.178]]}}, "run_times": ["melt and quench on a learned NEP in LAMMPS, and an anneal on PET-MAD-S 1.6, 6 runs (100 atoms): 1,429 to 3,003 s each on 4 vCPUs (AMD EPYC).", "r²SCAN+rVV10 relaxation in VASP, 6 runs (100 atoms): 428 to 1,468 s each on 16 vCPUs (AMD EPYC, Intel Xeon).", "r²SCAN response to a field in VASP, 4 runs (100 atoms): 1,481 to 2,895 s each on 16 vCPUs (AMD EPYC, Intel Xeon).", "r²SCAN+rVV10 force constants in VASP, 4 runs (100 atoms): 686 to 835 s each on 16 vCPUs (AMD EPYC, Intel Xeon).", "r²SCAN+rVV10 elastic constants in VASP, 6 runs (100 atoms): 632 to 1,692 s each on 16 vCPUs (AMD EPYC, Intel Xeon).", "HSE06 levels in VASP, 4 runs (100 atoms): 147 to 318 s each on 16 vCPUs (AMD EPYC).", "r²SCAN optical spectrum in VASP, 4 runs (100 atoms): 498 to 834 s each on 16 vCPUs (AMD EPYC, Intel Xeon)."]}